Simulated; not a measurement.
{"formula": "ScAl3C3", "space_group": "P6_3/mmc", "property": "relaxed structure and formation energy", "method": {"name": "r²SCAN", "program": "dft", "known_error": "On alloys and other crystals with few anions or none in our tests, it missed measured formation enthalpies by 0.05 eV per atom and volumes by 1.5% on average. Its competing phases and elements may have used any of our builds. Put on one zero, their energies agreed within 0.13 meV per atom in nine of ten, but about one magnetic run in fifty ended in another state."}, "notes": ["A learned potential took the relaxation's first steps, and DFT finished it. No distortion of lower symmetry was looked for, except any that an order of spins or orbitals brings, so the crystal may be unstable against one.", "The hull is built from a list of measured and predicted phases of these elements, in the same method. Most of those were relaxed by a learned potential and then loosely by DFT, which in a few left the potential's cell as it was.", "In our tests the cohesive energies of 22 transition metals missed by 0.4 eV per atom on average, and a compound carries its elements' errors in proportion.", "A label such as Al1 counts that element's sites, in the structure's order.", "The formation energy is relative to hcp Sc (ferromagnetic in r²SCAN, unlike the real metal; the moments lower that metal by about 40 meV per Sc atom), fcc Al and graphite.", "In an intermetallic compound, boride, carbide or silicide of a transition metal, the gap in r²SCAN can be too wide as well as too narrow."], "caution": "Some of these results are doubtful; see the notes after them.", "values": {"formation_energy_eV_per_atom": -0.491, "energy_above_hull_meV_per_atom": 0, "cohesive_energy_eV_per_atom": 5.87, "band_gap_eV": 0.29, "gap_is_direct": false, "least_direct_gap_eV": 1.72, "density_g_per_cm3": 3.32, "volume_Å3_per_atom": 11.58, "magnetic_order": "none", "dimensions_of_bonding": 3, "is_polar": false, "nearest_neighbours_Å": {"Al–C": 1.93, "Sc–C": 2.42}, "neighbours": {"Sc": "6 C at 2.42 Å, 6 Al at 2.90 Å and 6 Sc at 3.35 Å [ScC₆ octahedron]", "Al1": "5 C (3 at 1.93 and 2 at 2.73 Å) [AlC₃ trigonal plane]", "Al2": "4 C (1 at 2.01 and 3 at 2.06 Å), 3 Al at 2.79 Å and 3 Sc at 2.90 Å [AlC₄ tetrahedron]", "C1": "5 Al (3 at 1.93 and 2 at 2.01 Å)", "C2": "4 Al (3 at 2.06 and 1 at 2.73 Å) and 3 Sc at 2.42 Å"}, "lowest_mixture_of_other_formulas": [{"formula": "Al4C3", "space_group": "R-3m", "share_of_atoms": 0.5, "formation_energy_eV_per_atom": -0.22, "structure_is_from": "the Materials Project"}, {"formula": "Sc2Al2C3", "space_group": "R-3m", "share_of_atoms": 0.5, "formation_energy_eV_per_atom": -0.597, "structure_is_from": "our own calculations"}], "energy_above_that_mixture_meV_per_atom": -83}, "measured": ["Measured at an unlisted temperature: a = 3.355 Å and c = 16.776 Å (Soviet Physics, Crystallography 31, 467, 1986; COD 1541065). The relaxed volume is 0.9% smaller. In the measured cell, the relaxed fractional coordinates put every atom within 0.02 Å of its measured place.", "Measured: volume 11.68 Å³/atom (diffraction)."], "structure": {"cell": {"a": 3.346, "c": 16.722}, "sites": [["Sc", "2a", 0, 0, 0], ["Al", "2c", "1/3", "2/3", 0.25], ["Al", "4f", "1/3", "2/3", 0.6295], ["C", "2d", "1/3", "2/3", 0.75], ["C", "4f", "1/3", "2/3", 0.0869]], "relaxed_in": "r²SCAN", "before_relaxation": {"source": "a calculated one from the Materials Project", "space_group": "P6_3mc", "cell": {"a": 3.364, "c": 16.786}, "sites": [["Sc", "2a", 0, 0, 0], ["Al", "2b", "1/3", "2/3", 0.1294], ["Al", "2b", "1/3", "2/3", 0.3712], ["Al", "2b", "1/3", "2/3", 0.7445], ["C", "2b", "1/3", "2/3", 0.251], ["C", "2b", "1/3", "2/3", 0.5907], ["C", "2b", "1/3", "2/3", 0.9173]]}}, "notes_on_the_results": {"notes": ["With a gap as narrow as this crystal's, r²SCAN can put the wrong valley lowest, as it does in Ge.", "The crystal's relaxation began in space group P6_3mc with 14 atoms in the primitive cell, and ended within 0.03 Å of the higher symmetry of space group P6_3/mmc.", "Through its 6 C, Sc shares edges with 6 Sc and 6 Al, and corners with 12 Al. Through its 5 C, Al1 shares edges with 6 Al, and corners with 6 Sc and 6 Al (Al–C–Al 120°). Through its 4 C, Al2 shares edges with 3 Sc and 3 Al, and corners with 3 Sc and 7 Al (Al–C–Al 109 to 180°).", "Another structure of this formula, one from the Materials Project in space group P6_3mc, is level with the crystal, and has nearly the same volume.", "The relaxed crystal is itself among the listed phases, one from the Materials Project, and the Materials Project or the COD lists a sample in its space group.", "No moments survive from a start with parallel spins.", "The band gap is indirect, from Γ to M. The least direct gap lies at M."]}, "run_times": {"relaxation_and_ground_state": ["The learned potential PET-MAD, first guess at the structure, which DFT may not use (14 atoms): 15 s on 4 vCPUs (AMD EPYC).", "r²SCAN single point, 4 runs (14 atoms): from 8 s (128 k-points, light settings) to 16 s (576 k-points) on 4 vCPUs (AMD EPYC), summing to 47 s.", "r²SCAN relaxation (14 atoms, 162 k-points, 7 steps): 23 s on 4 vCPUs (AMD EPYC).", "r²SCAN relaxation (14 atoms, 363 k-points, 2 steps): 6 s on 16 vCPUs (AMD EPYC).", "r²SCAN single point with band energies (14 atoms, 162 k-points, bands at 97 k-points): 7 s on 16 vCPUs (AMD EPYC).", "r²SCAN single point with band energies (14 atoms, 162 k-points, bands at 8 k-points): 8 s on 4 vCPUs (AMD EPYC).", "Together these used 9.7 vCPU-minutes."]}}